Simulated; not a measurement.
{"formula": "Y2Ge2O7", "space_group": "C2/m", "property": "relaxed structure and formation energy", "method": {"name": "r²SCAN", "program": "dft", "known_error": "On oxides and halides in our tests, it missed measured formation enthalpies by 0.07 eV per atom and volumes by 1% on average. Its competing phases and elements may have used any of our builds. Put on one zero, their energies agreed within 0.13 meV per atom in nine of ten, but about one magnetic run in fifty ended in another state."}, "notes": ["A learned potential took the relaxation's first steps, and DFT finished it. No distortion of lower symmetry was looked for, except any that an order of spins or orbitals brings, so the crystal may be unstable against one.", "The hull is built from a list of measured and predicted phases of these elements, in the same method. Most of those were relaxed by a learned potential and then loosely by DFT, which in a few left the potential's cell as it was.", "In our tests the cohesive energies of 22 transition metals missed by 0.4 eV per atom on average, and a compound carries its elements' errors in proportion.", "A label such as O1 counts that element's sites, in the structure's order.", "The formation energy is relative to hcp Y (ferromagnetic in r²SCAN, unlike the real metal; the moments lower that metal by about 40 meV per Y atom), diamond Ge and O₂ molecules.", "The relaxed crystal is itself among the listed phases, one from the Materials Project.", "The gap in r²SCAN is typically 20 to 30% too narrow, by our tests."], "structure": {"cell": {"a": 7.004, "b": 9.136, "c": 4.956, "beta": 102.1}, "sites": [["Y", "4g", 0, 0.3058, 0], ["Ge", "4i", 0.2286, 0, 0.4104], ["O", "2c", 0, 0, 0.5], ["O", "4i", 0.3972, 0, 0.7241], ["O", "8j", 0.2399, 0.1578, 0.2139]], "relaxed_in": "r²SCAN", "before_relaxation": {"source": "a calculated one from the Alexandria database", "space_group": "C2/m", "cell": {"a": 7.054, "b": 9.264, "c": 5.013, "beta": 102.33}, "sites": [["Y", "4g", 0, 0.3067, 0], ["Ge", "4i", 0.2277, 0, 0.4075], ["O", "2c", 0, 0, 0.5], ["O", "4i", 0.3977, 0, 0.7224], ["O", "8j", 0.2387, 0.1576, 0.2112]]}}, "values": {"formation_energy_eV_per_atom": -2.831, "energy_above_hull_meV_per_atom": 23, "cohesive_energy_eV_per_atom": 6.09, "band_gap_eV": 4.77, "gap_is_direct": true, "least_direct_gap_eV": 4.77, "density_g_per_cm3": 4.66, "volume_Å3_per_atom": 14.09, "magnetic_order": "none", "dimensions_of_bonding": 3, "is_polar": false, "nearest_neighbours_Å": {"Ge–O": 1.74, "Y–O": 2.24}, "neighbours": {"Y": "6 O (2 at 2.24, 2 at 2.26 and 2 at 2.32 Å)", "Ge": "4 O (1 at 1.74 and 3 at 1.75 Å) [GeO₄ tetrahedron, angles 105 to 113°]", "O1": "2 Ge at 1.75 Å (180° apart)", "O2": "1 Ge at 1.74 Å and 2 Y at 2.26 Å", "O3": "1 Ge at 1.75 Å and 2 Y at 2.24 and 2.32 Å"}, "shortest_distances_of_other_pairs_Å": {"Ge–Ge": 3.5, "Y–Ge": 3.54, "Y–Y": 3.55}, "lowest_mixture_of_other_formulas": [{"formula": "Y2GeO5", "space_group": "C2/c", "share_of_atoms": 0.727, "formation_energy_eV_per_atom": -3.176, "structure_is_from": "the Materials Project"}, {"formula": "GeO2", "space_group": "P4_2/mnm", "share_of_atoms": 0.273, "formation_energy_eV_per_atom": -1.818, "structure_is_from": "the Materials Project"}], "energy_above_that_mixture_meV_per_atom": -26}, "measured": ["Measured on Y2Ge2O7 (P43212): volume 13.01 Å³/atom (295 K, diffraction).", "Measured on Y2Ge2O7 (P41212): volume 13.02 Å³/atom (diffraction)."], "notes_on_the_results": {"notes": ["Through its 6 O, Y shares edges with 3 Y, and corners with 6 Ge. Through its 4 O, Ge shares corners with 6 Y and 1 Ge (Ge–O–Ge 180°).", "The crystal lies 23 meV per atom above another structure of this formula, one from the Materials Project in space group Fd-3m. That structure has a formation energy of −2.854 eV per atom and 11.1 Å³ per atom, and is listed with 22 atoms in its primitive cell. On its own mesh of k-points, that structure's gap is 4.1 eV in r²SCAN.", "Another structure of this formula, a measured one (COD 2016209) in space group P4_32_12, lies 14 meV per atom below the crystal.", "No moments survive from a start with parallel spins.", "The band gap is direct, at Γ."]}, "run_times": {"relaxation_and_ground_state": ["The learned potential PET-MAD, first guess at the structure, which DFT may not use (11 atoms): 13 s on 4 vCPUs (Intel Xeon).", "r²SCAN single point, 2 runs (11 atoms): 8 s (60 k-points, spin-polarised) and 14 s (288 k-points) on 4 vCPUs (AMD EPYC).", "r²SCAN relaxation (11 atoms, 60 k-points, 4 steps): 9 s on 4 vCPUs (AMD EPYC).", "r²SCAN single point with band energies (11 atoms, 60 k-points, bands at 125 k-points): 8 s on 16 vCPUs (AMD EPYC).", "r²SCAN single point with band energies (11 atoms, 60 k-points, bands at 5 k-points): 7 s on 4 vCPUs (AMD EPYC).", "Together these used 5.5 vCPU-minutes."]}}